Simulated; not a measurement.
{"formula": "NaInGe2Cl6", "space_group": "C2/c", "property": "electric field gradients and quadrupole couplings", "method": {"name": "r²SCAN+rVV10", "program": "dft", "known_error": "In our tests on 74 crystals, 83 quadrupole couplings of various elements lay typically 10% from the measured ones, and within 25% four times in five, though small ones can be far off."}, "notes": ["The gradients are for atoms at rest. Vzz is the tensor's principal value of largest size. A coupling is the size of eQVzz/h, for the isotope's tabulated quadrupole moment Q (Stone, IAEA, INDC(NDS)-0833, 2021). A site's number counts its element's sites in the structure's order.", "Spin–orbit coupling is left out, which can move the gradients at and beside In. In our tests it moved some heavy elements' by next to nothing, and Bi's in Bi₂Se₃ by over half.", "The remaining notes are on the crystal's structure and ground state.", "The gap of a halide in r²SCAN+rVV10 is typically 25 to 35% too narrow, by our tests."], "structure": {"cell": {"a": 14.359, "b": 9.048, "c": 11.071, "beta": 128.71}, "sites": [["Na", "4e", 0, 0.1902, 0.25], ["In", "4e", 0, 0.6907, 0.25], ["Ge", "8f", 0.1978, 0.0342, 0.1441], ["Cl", "8f", 0.0871, 0.1846, 0.5594], ["Cl", "8f", 0.1189, 0.4141, 0.2109], ["Cl", "8f", 0.1806, 0.043, 0.9146]], "relaxed_in": "r²SCAN+rVV10", "starting_structure": "a calculated one from the Alexandria database"}, "values": {"sites": {"Na": {"Vzz_1e21_V_per_m2": -0.42, "asymmetry": 0.49, "isotope": "23Na", "quadrupole_coupling_size_MHz": 1.05, "highest_NQR_line_MHz": 0.548}, "In": {"Vzz_1e21_V_per_m2": 3.94, "asymmetry": 0.57, "isotope": "115In", "quadrupole_coupling_size_MHz": 73.6, "highest_NQR_line_MHz": 11.9}, "Ge": {"Vzz_1e21_V_per_m2": -10.2, "asymmetry": 0.33, "isotope": "73Ge", "quadrupole_coupling_size_MHz": 48.2, "highest_NQR_line_MHz": 7.97}, "Cl1": {"Vzz_1e21_V_per_m2": 12.8, "asymmetry": 0.18, "Vzz_axis": "towards a neighbouring Ge", "isotope": "35Cl", "quadrupole_coupling_size_MHz": 25.2, "highest_NQR_line_MHz": 12.7}, "Cl2": {"Vzz_1e21_V_per_m2": 13.6, "asymmetry": 0.16, "Vzz_axis": "towards a neighbouring Ge", "isotope": "35Cl", "quadrupole_coupling_size_MHz": 26.8, "highest_NQR_line_MHz": 13.5}, "Cl3": {"Vzz_1e21_V_per_m2": 11.7, "asymmetry": 0.02, "Vzz_axis": "towards a neighbouring Ge", "isotope": "35Cl", "quadrupole_coupling_size_MHz": 23.1, "highest_NQR_line_MHz": 11.6}}}, "ground_state": {"method": "r²SCAN+rVV10", "program": "dft", "energy_above_hull_meV_per_atom": 129, "magnetic_order": "none"}, "notes_on_the_results": {"notes": ["By Löwdin's projections, Cl1's p orbital along the axis of Vzz holds 1.62 electrons, and the two across it 1.90 each on average; Cl2's p orbital along the axis of Vzz holds 1.62 electrons, and the two across it 1.90 each on average; Cl3's p orbital along the axis of Vzz holds 1.64 electrons, and the two across it 1.89 each on average. These counts move charge from anions to cations, so they compare only between sites with like neighbours, and to about 0.03 electron. In our tests such counts followed large changes of a gradient, but not always those of about 10%."]}, "run_times": {"this_property": ["r²SCAN+rVV10 single point with electric field gradients (20 atoms, 72 k-points): 17 s on 16 vCPUs (Intel Xeon).", "r²SCAN+rVV10 single point (20 atoms, 72 k-points): 36 s on 16 vCPUs (Intel Xeon).", "Together these used 14 vCPU-minutes."]}}